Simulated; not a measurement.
{"formula": "Rb2MnS3", "space_group": "Cmce", "property": "refractive index and optical absorption", "method": {"name": "r²SCAN+rVV10 by independent particles, moved to HSE06's gap, without excitons, local fields, phonons or spin–orbit coupling", "program": "dft", "known_error": "We have no test on magnets, and in our tests on 54 other crystals with direct gaps over 1.2 eV, it missed the refractive index measured below the gap by 3% on average."}, "notes": ["HSE06 can hold up moments and open a false gap in a compound that is really a metal, as many with one d electron or a mixed valence are.", "The onsets share the error of HSE06's gap. In our tests on 44 magnetic insulators of 3d metals, HSE06 missed the measured gap, mostly an edge of absorption, by 0.7 eV on average, and was usually too wide.", "Coordinates of k are in the reciprocal axes of the conventional cell.", "The remaining notes are on the crystal's structure and ground state.", "r²SCAN+rVV10 can choose the wrong magnetic order, or give one to a crystal that really has none."], "caution": "Some of these results are doubtful; see the notes after them.", "values": {"refractive_index_at_long_wavelengths": 2.77, "electronic_permittivity": 7.67, "refractive_index_at_589_nm": 2.25, "refractive_index_at_589_nm_by_polarisation": {"along a": 2.66, "along b": 2.19, "along c": 2.04}, "birefringence_at_long_wavelengths": 0.717, "birefringence_at_589_nm": 0.62, "abbe_number": null, "onset_of_direct_absorption_at_1_per_μm_eV": 0.92, "onset_above_band_gap_eV": 0.18, "onset_of_direct_absorption_at_10_per_μm_eV": 1.42, "direct_absorption_at_589_nm_per_μm": 34, "efficiency_of_an_ideal_solar_cell_0.5_μm_thick_by_direct_absorption_percent": 21.6}, "structure": {"cell": {"a": 6.869, "b": 13.058, "c": 15.683}, "sites": [["Rb", "8f", 0, 0.0695, 0.1531], ["Rb", "8f", 0, 0.1401, 0.5718], ["Mn", "8f", 0, 0.2571, 0.3341], ["S", "8e", 0.25, 0.2966, 0.25], ["S", "8f", 0, 0.0981, 0.3625], ["S", "8f", 0, 0.1535, 0.9473]], "relaxed_in": "r²SCAN+rVV10", "starting_structure": "a calculated one from the Alexandria database"}, "ground_state": {"method": "r²SCAN+rVV10", "program": "dft", "energy_above_hull_meV_per_atom": 78, "magnetic_order": "ferromagnetic"}, "notes_on_the_results": {"notes": ["Every transition is moved up by 0.54 eV, which makes the least direct gap 0.82 eV, as in HSE06. The band gap in HSE06 is 0.74 eV, and without phonons nothing is absorbed between the two.", "The transition across r²SCAN+rVV10's least direct gap, at the zone-boundary point k = (0, 1, 0), is forbidden or nearly so: its Kane energy 2|p|²/m is under 0.01 eV. The first transition at that point whose mean Kane energy is 1 eV or more lies 1.54 eV higher.", "Some polarisation reaches 1 per μm at 0.90 eV, and at 1.14 eV all of them do, a spread of 0.24 eV. By axis, it is first reached at 0.90 eV along a, 1.14 eV along b and 1.14 eV along c.", "Up to 8 eV, the mean ε₂, smoothed by 0.1 eV, has peaks of 11 at 1.6 eV, 4.3 at 3.2 eV and 3.1 at 4.8 eV.", "Light of 589 nm lies above the direct gap, so the index there is the real part of a complex one, which we haven't tested and which can change fast with the wavelength. The mean index doesn't rise from 656 nm to 486, where it is 2.40 and 1.62, so it has no Abbe number.", "Sunlight (AM1.5G) offers 58.2 mA/cm² above the band gap of 0.74 eV, of which a film 500 nm thick on a mirror, with no reflection at its front, absorbs 51.2 by direct transitions. With only the radiative loss of a perfect absorber with that gap, a film's efficiency would be 21.6%. That is as uncertain as the absorption near the edge.", "The shift exceeds the gap that it corrects, so the strength of the absorption near the edge is uncertain. Where that absorption is strong, the index is uncertain too, even at long wavelengths. In a magnet one shift for all transitions is crude, and those within an ion's own shell, which colour many such crystals, are missing.", "The remaining notes are on the crystal's structure and ground state.", "Calculated moments can open a gap as narrow as this crystal's in one that is really a metal, as r²SCAN's do in TaSe₂, though a real gap may also be wider."]}, "run_times": {"this_property": ["HSE06 single point with band energies, 3 runs (24 atoms, 12 k-points, bands at 5 k-points, spin-polarised): 57 to 64 s each on 32 vCPUs (Intel Xeon), summing to 3.0 min.", "PBEsol+U single point, 2 runs (24 atoms, 9 k-points, spin-polarised): 16 to 19 s each on 4 vCPUs (Intel Xeon).", "PBEsol+U search for the lowest filling of the orbitals (24 atoms, 9 k-points, spin-polarised, light settings): 2.3 min on 4 vCPUs (Intel Xeon).", "r²SCAN+rVV10 single point with independent-particle optics (24 atoms, 81 k-points, 252 bands, k·p interpolation between the k-points, spin-polarised): 2.4 min on 16 vCPUs (Intel Xeon).", "r²SCAN+rVV10 single point with independent-particle optics (24 atoms, 81 k-points, 1 k-point for the optics, 51 empty bands, spin-polarised): 90 s on 16 vCPUs (Intel Xeon).", "Together these used 2.8 vCPU-hours."]}}